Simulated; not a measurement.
{"fragment": "BO", "formula": "BO", "face": "Al₃Ta(110)", "about": "Part of a survey of atoms and small clusters of C, B, Si and P, some with N or O, which a precursor or co-reactant might leave in the thermal atomic layer deposition of Al3Ta on itself. The slab was cut from the crystal at rev-vdW-DF2's lattice (a = 3.846, c = 8.550 Å), and is 8.1 Å thick, with its lowest 57% of atoms held and Al outermost. In rev-vdW-DF2 it had the lowest surface energy of 23 endings of 9 low-index faces that aren't polar, each in its smallest cell, at chemical potentials midway between those of the film's equilibria with its two neighbouring solids. In rev-vdW-DF2's tests of this slab with Cl, CO and an adatom, a finer k-mesh than the energies' moved an energy of adsorption by up to 0.01 eV (0.7%), a wider cell (where the site was the same) by 0.01 eV (0.6%), and more held layers by 0.04 eV (2.3%), where the percentages are of those energies' mean size.", "method": "Plane-wave PAW DFT. rev-vdW-DF2 made the structures and vibrations, from starts that learned potentials proposed, and r²SCAN+rVV10, optB88-vdW and RPBE are single points on those structures. optB88-vdW is close kin to rev-vdW-DF2, so their agreement shows little, and RPBE has no dispersion, so it binds large fragments too weakly. A star marks what is adsorbed. Each fragment is alone in its cell on a clean face, where a film that grows is crowded and rough. Energies are electronic, with no zero-point energy unless they say so. The slab is Al66Ta18, with its lowest 48 atoms held, in a cell of 1.40 nm² by 22.5 Å, with a dipole correction. Its k-mesh is 2×2 shifted for structures and 3×3 for energies, which are extrapolated from a Gaussian smearing of 0.2 eV. Each energy had a search for lower electronic states. rev-vdW-DF2's also tested for a magnet, and the other methods have spin only where it found one. Free molecules and solids were relaxed in rev-vdW-DF2 too, in cells and meshes of their own, and each method has one cutoff for them and the slab. Atoms count as bonded within 1.22 times the sum of their covalent radii plus 0.1 Å, and hollows of different stacking aren't told apart. Wavenumbers are with the slab held still, so by the reduced mass the stretch of a bond to one of its atoms is too low, by up to about half where that atom is much the lighter.", "search": "The learned potential PET-MAD relaxed 40 starts, which were made by docking it at random sites. It then tried 16 changes to the lowest. Another learned potential relaxed 48 more starts. DFT relaxed 3 of the proposed structures.", "known_errors": ["Against 9 binding energies of H, O and small molecules on Ru, Rh and Ir, derived from measurements, the mean absolute error was 0.33 eV (29% of the mean size) in rev-vdW-DF2, 0.49 (43%) in r²SCAN+rVV10, 0.33 (29%) in optB88-vdW and 0.29 (25%) in RPBE. In rev-vdW-DF2, all of them were too strong. RPBE's error is mostly that of NH₃ and two alkanes, which it binds too weakly or not at all. In rev-vdW-DF2, 7 differences between them of over 0.2 eV (0.61 on average) were 25% off, and 100% had the right sign. So rev-vdW-DF2 missed our pass mark (0.2 eV and 25%, with differences under 50% off and 85% right in sign). Trends between faces are barely tested. No measured case had a halogen, a precursor or a large ligand, or was on Mo or a compound.", "No measured case had B, Si, P, a bare cluster or a C–C scission, and the error in an energy of formation grows with each atom.", "A random 75 early fragments were searched again, about three times as hard and from another seed. In rev-vdW-DF2 that found a state over 0.1 eV lower (3% of a mean formation energy) in 6 of them, by at most 0.8 eV. The larger ones among them had had about 50 to 65 starts on PET-MAD, where later ones have 112."], "formation_energy_eV": {"reaction": "BH3(g) + H2O(g) → BO* + 2.5 H2(g)", "rev-vdW-DF2": -1.78, "r²SCAN+rVV10": -1.74, "optB88-vdW": -1.78, "RPBE": -1.3, "range": "0.48 eV, 29% of their mean size (0.04 eV without RPBE)", "signs": "agree"}, "in_rev-vdW-DF2": {"bonded": "B to 2 Al and 1 Ta; O to 1 Al", "bonds_to_the_slab_Å": {"B1–Ta(s)": [2.17], "B1–Al(s)": [2.18, 2.65], "O2–Al(s)": [1.92]}, "own_bonds_Å": {"B1–O2": 1.31}, "bader_charge_e": -1.4, "bader_charges_e": {"B1": 0.23, "O2": -1.64}, "work_function_eV": {"clean": 4.01, "with_it": 4.18}, "d_band_centre_of_the_bonded_atoms_when_clean_eV": 0.47, "largest_move_of_a_slab_atom_Å": 0.31, "poses_and_their_eV_above_it_on_the_structures_mesh": [["B to 2 Al and 1 Ta; O to 1 Al", 0.0], ["B to 3 Al and 1 Ta; O to 1 Al", 0.0]], "structure_Å": "B1 0.00 0.00 0.76; O2 -0.51 -0.78 1.68; Ta(s) 0.81 0.35 -1.23; Al(s) -0.54 2.49 0.02; Al(s) -0.62 -2.02 0.22"}, "run_times": ["a search for a fragment's poses with the learned potential PET-MAD (86 atoms): 132 s on 16 vCPUs (AMD EPYC).", "relaxations with a learned potential, and not DFT (86 atoms): 7 s on one shared H100.", "rev-vdW-DF2 relaxation of a slab, 4 runs (84 to 86 atoms): 35 to 185 s each on 16 vCPUs (AMD EPYC, Intel Xeon).", "rev-vdW-DF2 single point on a slab, with a search for lower electronic states, 3 runs (84 to 86 atoms): 15 to 218 s each on 16 vCPUs (AMD EPYC).", "r²SCAN+rVV10 single point on a slab, with a search for lower electronic states, 2 runs (84 to 86 atoms): 89 to 257 s each on 16 vCPUs (AMD EPYC, Intel Xeon).", "optB88-vdW single point on a slab, with a search for lower electronic states, 2 runs (84 to 86 atoms): 43 to 50 s each on 16 vCPUs (AMD EPYC).", "RPBE single point on a slab, with a search for lower electronic states, 2 runs (84 to 86 atoms): 25 to 126 s each on 16 vCPUs (AMD EPYC, Intel Xeon).", "rev-vdW-DF2 force constants of an adsorbate by finite differences in the DFT code (86 atoms): 157 s on 16 vCPUs (AMD EPYC)."]}